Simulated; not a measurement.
{"formula": "SrTeSe3", "space_group": "Pnma", "property": "spin–orbit splittings at the band edges", "method": {"name": "r²SCAN with spin–orbit coupling", "program": "dft", "known_error": "In our tests on 11 semiconductors with no atom heavier than tellurium, r²SCAN's split-off energies were typically 5% under the measured ones (in Carrier and Wei, arXiv:cond-mat/0403409), while its gaps are usually too narrow, and its spin splittings have had only one test against measurement (Sakano et al., arXiv:1205.3005)."}, "notes": ["The bands, and so the gap, were made self-consistent with spin–orbit coupling, with no atom moved.", "The crystal has an inversion, which with time reversal keeps every level twofold, so no band's spins are split.", "Coordinates of k are in the reciprocal axes of the conventional cell.", "The remaining notes are on the crystal's structure and ground state.", "The ground state's band edges weren't searched for again with spin–orbit coupling, so its gap with that may be too wide. The ground state's two gaps alone don't show whether spin–orbit coupling has inverted the bands."], "caution": "Some of these results are doubtful; see the notes after them.", "structure": {"cell": {"a": 8.624, "b": 4.186, "c": 14.919}, "sites": [["Sr", "4c", 0.0916, 0.25, 0.1743], ["Te", "4c", 0.3311, 0.25, 0.9357], ["Se", "4c", 0.1867, 0.25, 0.7819], ["Se", "4c", 0.3603, 0.25, 0.4996], ["Se", "4c", 0.4711, 0.25, 0.1231]], "relaxed_in": "r²SCAN+rVV10", "starting_structure": "a calculated one from the Alexandria database"}, "values": {"r²SCAN_gap_without_the_coupling_eV": 0.18, "r²SCAN_gap_with_the_coupling_eV": 0.12, "valence_top_at": "near k = (0, 0.26, 0)", "conduction_bottom_at": "near k = (0.4, 0, 0)", "valence_spin_splitting_meV": 0, "valence_spin_splitting_coefficient_α_eV_Å": 0, "conduction_spin_splitting_meV": 0, "conduction_spin_splitting_coefficient_α_eV_Å": 0}, "ground_state": {"method": "r²SCAN+rVV10", "program": "dft", "energy_above_hull_meV_per_atom": 23, "magnetic_order": "none"}, "notes_on_the_results": {"notes": ["In so narrow a gap the coupling may have inverted the bands, which this calculation doesn't check.", "Without the coupling, neither edge is a threefold level that lies clear of the other bands, so no split-off energy is given.", "The remaining notes are on the crystal's structure and ground state.", "The crystal lies 23 meV per atom above another structure of this formula, one built by analogy with a form of SrBiSe₃, in space group P2_12_12_1.", "In r²SCAN+rVV10, a gap as narrow as this crystal's is often half the real one, or less."]}, "run_times": {"this_property": ["r²SCAN single point, 2 runs (20 atoms): 15 s (16 k-points) and 29 s (72 k-points) on 4 vCPUs (AMD EPYC).", "r²SCAN single point with band energies, 4 runs (20 atoms, 48 k-points): from 12 s (bands at 11 k-points) to 28 s (bands at 80 k-points) on 16 vCPUs (AMD EPYC), summing to 70 s.", "r²SCAN+SOC single point with band energies (20 atoms, 36 k-points, with a search for the band edges over many further k-points): 38 s on 16 vCPUs (AMD EPYC).", "Together these used 32 vCPU-minutes."]}}